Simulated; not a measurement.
{"formula": "MnSn2S3", "space_group": "Pnma", "property": "refractive index and optical absorption", "method": {"name": "r²SCAN+rVV10 by independent particles, moved to HSE06's gap, without excitons, local fields, phonons or spin–orbit coupling", "program": "dft", "known_error": "We have no test on magnets, and in our tests on 54 other crystals with direct gaps over 1.2 eV, it missed the refractive index measured below the gap by 3% on average."}, "notes": ["In a magnet one shift for all transitions is crude, and those within an ion's own shell, which colour many such crystals, are missing. Its magnetic order, with its orbitals, has less symmetry than the given structure, and so adds to any difference between polarisations. Domains, or warmth, would average that part out. Local fields would lower the index and the absorption most for light polarised perpendicular to its chains.", "The onsets share the error of HSE06's gap. In our tests on eight chalcogenides of divalent manganese, HSE06 missed the measured gap by 0.3 eV on average, and was about 1 eV too narrow in the one oxide.", "The remaining notes are on the crystal's structure and ground state.", "Without a U, the gap in r²SCAN+rVV10 of a compound with moments on an open d shell can be several times too narrow.", "r²SCAN+rVV10 can choose the wrong magnetic order, or give one to a crystal that really has none."], "caution": "Some of these results are doubtful; see the notes after them.", "structure": {"cell": {"a": 8.435, "b": 4.016, "c": 17.006}, "sites": [["Mn", "4c", 0.1282, 0.25, 0.1301], ["Sn", "4c", 0.0689, 0.25, 0.7364], ["Sn", "4c", 0.1949, 0.25, 0.456], ["S", "4c", 0.02, 0.25, 0.8903], ["S", "4c", 0.1462, 0.25, 0.2716], ["S", "4c", 0.3704, 0.25, 0.0579]], "relaxed_in": "r²SCAN+rVV10", "starting_structure": "a calculated one from the Alexandria database"}, "values": {"refractive_index_at_long_wavelengths": 3.2, "electronic_permittivity": 10.3, "refractive_index_at_589_nm": 3.83, "refractive_index_at_589_nm_by_polarisation": {"along a": 4.02, "along b": 4.04, "along c": 3.38}, "birefringence_at_long_wavelengths": 0.196, "birefringence_at_589_nm": 0.684, "abbe_number": null, "onset_of_direct_absorption_at_1_per_μm_eV": 1.42, "onset_above_band_gap_eV": 0.42, "onset_of_direct_absorption_at_10_per_μm_eV": 2.08, "direct_absorption_at_589_nm_per_μm": 11, "efficiency_of_an_ideal_solar_cell_0.5_μm_thick_by_direct_absorption_percent": 23.6}, "ground_state": {"method": "r²SCAN+rVV10", "program": "dft", "energy_above_hull_meV_per_atom": 105, "magnetic_order": "antiferromagnetic"}, "notes_on_the_results": {"notes": ["Every transition is moved up by 0.30 eV, which makes the least direct gap 1.00 eV, as in HSE06. That is also its band gap.", "The transition across r²SCAN+rVV10's least direct gap is forbidden or nearly so: its Kane energy 2|p|²/m is under 0.01 eV. The first transition at that point whose mean Kane energy is 1 eV or more lies 0.48 eV higher.", "Direct absorption that is under 1 per μm, but can still matter in a thick piece, begins at the least direct gap of 1.00 eV.", "Some polarisation reaches 1 per μm at 1.11 eV, and at 1.62 eV all of them do, a spread of 0.51 eV. By axis, it is first reached at 1.11 eV along a, 1.59 eV along b and 1.62 eV along c. In between, the strongest absorption falls back to 1.6 per μm, at 1.30 eV.", "Up to 8 eV, the mean ε₂, smoothed by 0.1 eV, has a peak of 12 at 3.5 eV.", "Light of 589 nm lies above the direct gap, so the index there is the real part of a complex one, which we haven't tested and which can change fast with the wavelength. The mean index rises by 0.0786 from 656 to 486 nm, for an Abbe number of 36.0, which doesn't count, since the crystal absorbs at or near those wavelengths.", "Sunlight (AM1.5G) offers 48.1 mA/cm² above the band gap of 1.00 eV, of which a film 500 nm thick on a mirror, with no reflection at its front, absorbs 36.3. With only the radiative loss of a perfect absorber with that gap, a film's efficiency would be 23.6%."]}, "run_times": {"this_property": ["HSE06 single point with band energies, 2 runs (48 atoms, 4 k-points, bands at 6 k-points, spin-polarised): 82 s each on 32 vCPUs (AMD EPYC).", "PBEsol+U single point, 2 runs (48 atoms, 4 k-points, spin-polarised): 20 to 21 s each on 4 vCPUs (AMD EPYC).", "PBEsol+U search for the lowest filling of the orbitals (48 atoms, 4 k-points, spin-polarised, light settings): 37 s on 4 vCPUs (AMD EPYC).", "r²SCAN+rVV10 single point with independent-particle optics (48 atoms, 48 k-points, 24-point k-mesh for the optics, 494 bands, k·p interpolation between the k-points, spin-polarised): 5.3 min on 16 vCPUs (AMD EPYC).", "r²SCAN+rVV10 single point with independent-particle optics (48 atoms, 48 k-points, 1 k-point for the optics, 110 empty bands, spin-polarised): 4.2 min on 16 vCPUs (AMD EPYC).", "Together these used 4.1 vCPU-hours."]}}